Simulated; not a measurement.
{"formula": "Lu3Al5O12", "space_group": "Ia-3d", "property": "dielectric response", "method": {"name": "r²SCAN perturbation theory, at 0 K", "program": "dft", "known_error": "In our tests against measurements, in r²SCAN, electronic permittivities of main-group and closed-shell compounds were typically 4% too high (65 crystals), and static ones under 20 were 4% off (85, mostly measured at room temperature)."}, "notes": ["The indices and the reflectance, at normal incidence, hold well below the gap and above the vibrations, and the polarisability is by Clausius and Mossotti's relation.", "Tensors have x along a and y in the plane of a and b, and a Born tensor is that of the atom at its site's listed position, with a row for each direction of the field. An element's sites are numbered in the structure's order.", "The listed frequencies are harmonic, at Γ and transverse, with each degenerate set given once. Stability away from Γ wasn't calculated.", "The remaining notes are on the crystal's structure and ground state.", "The gap in r²SCAN is typically 20 to 30% too narrow, by our tests."], "structure": {"cell": {"a": 11.897}, "sites": [["Lu", "24c", 0.125, 0, 0.25], ["Al", "16a", 0, 0, 0], ["Al", "24d", 0.375, 0, 0.25], ["O", "96h", 0.0298, 0.0522, 0.6494]], "relaxed_in": "r²SCAN", "starting_structure": "a calculated one from the Materials Project"}, "values": {"static_permittivity": 11.7, "electronic_permittivity": 3.43, "ionic_permittivity": 8.23, "refractive_index": 1.85, "principal_refractive_indices": [1.852, 1.852, 1.852], "birefringence": 0.0, "reflectance_below_the_gap": 0.089, "electronic_polarisability_Å3_per_formula_unit": 22.5, "static_permittivity_tensor": [[11.7, 0, 0], [0, 11.7, 0], [0, 0, 11.7]], "electronic_permittivity_tensor": [[3.43, 0, 0], [0, 3.43, 0], [0, 0, 3.43]], "born_charges_e": [{"site": "Lu", "mean": 3.64, "tensor": [[3.71, 0, 0], [0, 3.6, -0.2], [0, -0.2, 3.6]]}, {"site": "Al1", "mean": 3.02, "tensor": [[3.02, 0.15, 0.24], [0.24, 3.02, 0.15], [0.15, 0.24, 3.02]]}, {"site": "Al2", "mean": 2.7, "tensor": [[3.05, 0, 0], [0, 2.52, 0.09], [0, -0.09, 2.52]]}, {"site": "O", "mean": -2.09, "tensor": [[-2.07, -0.01, -0.01], [0.02, -2.04, 0.2], [0.01, 0.1, -2.16]]}], "infrared_active_frequencies_cm-1": [88, 120, 161, 200, 273, 318, 370, 382, 393, 437, 455, 476, 516, 569, 713, 745, 809], "permittivity_that_each_adds": [0.06, 1.29, 1.21, 0.48, 0.67, 0.66, 0.57, 0.09, 0.34, 0.96, 0.74, 0.18, 0.19, 0.06, 0.4, 0.23, 0.1], "other_optical_frequencies_cm-1": [97, 99, 100, 105, 124, 131, 133, 135, 153, 163, 169, 218, 233, 238, 241, 247, 257, 277, 279, 289, 303, 306, 312, 318, 324, 327, 334, 339, 358, 365, 367, 374, 374, 376, 376, 377, 393, 405, 414, 418, 418, 440, 441, 445, 447, 448, 452, 473, 475, 480, 516, 518, 522, 529, 533, 536, 549, 565, 573, 586, 601, 614, 659, 702, 715, 718, 727, 739, 742, 764, 767, 776, 777, 779, 799, 802, 809, 864, 875, 886], "highest_polar_longitudinal_frequency_cm-1": 869}, "measured": ["The measured refractive index is 1.811, for light of 1,970 nm, on a single crystal (quoted by Swanson, thesis, 2021).", "An index that is measured with visible or near-infrared light lies above its long-wavelength limit, and the more so the nearer the light is to the gap.", "Measured on Lu3Al5O12 (Ia-3d): highest zone-centre phonon 864 cm⁻¹ (polycrystal, doped, 295 K, Raman scattering).", "Measured: refractive index 1.84 (garnet, single crystal, at 633 nm)."], "ground_state": {"method": "r²SCAN", "program": "dft", "energy_above_hull_meV_per_atom": 0, "magnetic_order": "none"}, "notes_on_the_results": {"notes": ["Of the 8.23 that the ions add to the mean permittivity, 1.29 comes from the vibration at 120 cm⁻¹ (kinetic energy 87% Lu), 1.21 from that at 161 cm⁻¹ (41% Al, 36% O and 23% Lu) and 0.96 from that at 437 cm⁻¹ (65% O and 35% Al). The polar vibrations' mean frequency, weighted by what each adds and taken over inverse squares, is 211 cm⁻¹.", "The lowest optical vibration's kinetic energy is 92% Lu, and the highest one's 60% O and 40% Al.", "The structure's symmetry forbids piezoelectricity."]}, "run_times": {"this_property": ["r²SCAN DFPT Γ-point phonons, permittivity and Born charges with their ground state (80 atoms, 3×3×3 k-mesh): 55 min on 16 vCPUs (AMD EPYC)."]}}